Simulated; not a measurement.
{"formula": "Ca2PtGe", "space_group": "P2_1/m", "property": "band gap", "method": {"name": "HSE06, without phonons or spin–orbit coupling", "program": "dft", "known_error": "In our tests HSE06 closed several narrow gaps, of up to 0.3 eV, and an optical one of 0.75 eV. A zero can also be false where the real crystal has a lower symmetry."}, "values": {"band_gap_eV": 0.0, "band_gap_with_spin_orbit_eV": null}, "structure": {"cell": {"a": 5.44, "b": 4.502, "c": 8.289, "beta": 102.33}, "sites": [["Ca", "2e", 0.2067, 0.25, 0.4283], ["Ca", "2e", 0.7254, 0.25, 0.9258], ["Pt", "2e", 0.1761, 0.25, 0.7746], ["Ge", "2e", 0.6647, 0.25, 0.2736]], "relaxed_in": "r²SCAN", "starting_structure": "a calculated one from the Alexandria database"}, "ground_state": {"method": "r²SCAN", "program": "dft", "energy_above_hull_meV_per_atom": 58, "band_gap_eV": 0.0, "band_gap_with_spin_orbit_eV": 0.0, "magnetic_order": "none"}, "notes_on_the_results": {"notes": ["HSE06 with spin–orbit coupling wasn't run, since so plain a metal would have no gap with it either."]}, "run_times": {"this_property": ["HSE06 single point with band energies (8 atoms, 80 k-points, bands at 11 k-points): 23 s on 16 vCPUs (AMD EPYC)."]}}